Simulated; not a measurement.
{"formula": "Ag3F4", "space_group": "I-42d", "property": "electronic permittivity and Born charges", "method": {"name": "HSE06 perturbation theory, with the ions held, on the structure from r²SCAN, in its magnetic order", "program": "dft", "known_error": "In our tests of HSE06 on 15 magnetic insulators, beside four in which it gave no value or didn't finish, the electronic permittivity was typically 6% from the measured one, and no crystal's mean error was much over 10%, except in two compounds of Eu, whose values were 20 and 51% too high, but no tested crystal had a moment on a 4d or 5d metal."}, "notes": ["The indices and the reflectance, at normal incidence, hold well below the gap and above the vibrations, and the polarisability is by Clausius and Mossotti's relation. A single permittivity is a mean over directions, and the single index and the reflectance follow from the mean electronic permittivity. The principal indices are listed lowest first, and the birefringence is their spread.", "Tensors have x along a and y in the plane of a and b, and a Born tensor is that of the atom at its site's listed position, with a row for each direction of the field. An element's sites are numbered in the structure's order.", "The structure's stability wasn't tested in HSE06.", "The remaining notes are on the crystal's structure and ground state.", "r²SCAN can choose the wrong magnetic order, or give one to a crystal that really has none."], "caution": "Some of these results are doubtful; see the notes after them.", "values": {"electronic_permittivity": 4.59, "refractive_index": 2.14, "principal_refractive_indices": [1.84, 2.278, 2.278], "birefringence": 0.438, "reflectance_below_the_gap": 0.132, "electronic_polarisability_Å3_per_formula_unit": 12.3, "electronic_permittivity_tensor": [[5.19, 0, 0], [0, 5.19, 0], [0, 0, 3.39]], "born_charges_e": [{"site": "Ag1", "mean": 2.55, "tensor": [[2.88, 0.01, 0], [-0.01, 2.88, 0], [0, 0, 1.9]]}, {"site": "Ag2", "mean": 1.32, "tensor": [[1.24, 0, 0], [0, 1.34, 0.33], [0, 0.21, 1.37]]}, {"site": "F", "mean": -1.3, "tensor": [[-1.01, 0.19, 0.14], [-0.22, -1.72, 0.15], [0.04, 0.22, -1.16]]}]}, "structure": {"cell": {"a": 6.901, "c": 7.927}, "sites": [["Ag", "4a", 0, 0, 0], ["Ag", "8d", 0.4206, 0.25, 0.125], ["F", "16e", 0.0574, 0.1974, 0.2948]], "relaxed_in": "r²SCAN", "starting_structure": "a guess, made by putting other elements into another crystal's structure, and relaxing or resizing it with learned potentials"}, "ground_state": {"method": "r²SCAN", "program": "dft", "energy_above_hull_meV_per_atom": 0, "magnetic_order": "ferromagnetic"}, "notes_on_the_results": {"notes": ["Where the gap without exact exchange is narrow or closed, as it is here, HSE06's electronic permittivity can be far off.", "The remaining notes are on the crystal's structure and ground state.", "Learned potentials relaxed some other structures of this formula and put them higher, and DFT didn't calculate them, so one may still be lower.", "Without a U, the gap in r²SCAN of a compound with moments on an open d shell can be several times too narrow."]}, "run_times": {"this_property": ["HSE06 single point (14 atoms, 75 k-points, spin-polarised): 2.4 min on 16 vCPUs (Intel Xeon).", "HSE06 DFPT permittivity and Born charges with their ground state (14 atoms, 75 k-points, further k-points of its own for the field's response, spin-polarised): 8.5 min on 32 vCPUs (Intel Xeon).", "Together these used 5.2 vCPU-hours."]}}